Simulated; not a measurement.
{"formula": "C12H22N2O3S", "space_group": "Pc", "property": "relaxed structure and formation energy", "method": {"name": "r²SCAN+rVV10", "program": "dft", "known_error": "On molecular and organic crystals with hydrogen in our tests, none with a Hubbard U, it put 14 formation energies 0.1 eV per atom below their measured enthalpies, and made volumes 5% too small, on average. Its competing phases and elements may have used any of our builds. Put on one zero, their energies agreed within 0.13 meV per atom in nine of ten, but about one magnetic run in fifty ended in another state."}, "notes": ["The hull is built from a list of measured and predicted phases of these elements, in the same method. Most of those were relaxed by a learned potential and then loosely by DFT, which in a few left the potential's cell as it was.", "The formation energy leaves out zero-point energy, which matters with so much hydrogen, and in our tests those of compounds rich in N–H bonds lay 0.06 to 0.19 eV per atom below their measured enthalpies.", "The cohesive energy is relative to free atoms, and not to free molecules.", "An organic compound can lie far above the hull and still keep, since its bonds change only over high barriers.", "The groups are judged by their atoms' distances, and leave out bonds to metals.", "A label such as C1 counts that element's sites, in the structure's order.", "The formation energy is relative to graphite, H₂ molecules, O₂ molecules, N₂ molecules and orthorhombic S₈.", "Our list of phases has no other structure of this formula, so none was compared.", "In a crystal of molecules, the gap in r²SCAN+rVV10 was typically 35 to 45% narrower than by G₀W₀ in our tests."], "caution": "Some of these results are doubtful; see the notes after them.", "structure": {"cell": {"a": 9.583, "b": 6.387, "c": 14.152, "beta": 128.5}, "sites": [["C", "2a", 0, 0.0423, 0], ["C", "2a", 0.0566, 0.3996, 0.0705], ["C", "2a", 0.1148, 0.1933, 0.0857], ["C", "2a", 0.2123, 0.3189, 0.4139], ["C", "2a", 0.2579, 0.4535, 0.9127], ["C", "2a", 0.4573, 0.4141, 0.9964], ["C", "2a", 0.6826, 0.1235, 0.0877], ["C", "2a", 0.6968, 0.1128, 0.5888], ["C", "2a", 0.7698, 0.3045, 0.882], ["C", "2a", 0.83, 0.0957, 0.9001], ["C", "2a", 0.8874, 0.1901, 0.679], ["C", "2a", 0.886, 0.4545, 0.97], ["H", "2a", 0.0454, 0.1181, 0.5124], ["H", "2a", 0.0679, 0.2974, 0.3557], ["H", "2a", 0.1456, 0.5168, 0.1374], ["H", "2a", 0.2035, 0.4063, 0.8214], ["H", "2a", 0.196, 0.3533, 0.9402], ["H", "2a", 0.2647, 0.2159, 0.381], ["H", "2a", 0.2669, 0.269, 0.5049], ["H", "2a", 0.4317, 0.1268, 0.9178], ["H", "2a", 0.4309, 0.1166, 0.0368], ["H", "2a", 0.5216, 0.489, 0.9633], ["H", "2a", 0.5202, 0.4681, 0.0882], ["H", "2a", 0.5186, 0.2383, 0.734], ["H", "2a", 0.5478, 0.4909, 0.783], ["H", "2a", 0.6154, 0.1793, 0.6113], ["H", "2a", 0.639, 0.1661, 0.4976], ["H", "2a", 0.7505, 0.2001, 0.0575], ["H", "2a", 0.7366, 0.1847, 0.1767], ["H", "2a", 0.7398, 0.0216, 0.3341], ["H", "2a", 0.8396, 0.3855, 0.4584], ["H", "2a", 0.8908, 0.3611, 0.6798], ["H", "2a", 0.946, 0.1382, 0.7703], ["H", "2a", 0.9725, 0.1338, 0.6577], ["O", "2a", 0.3162, 0.0638, 0.7645], ["O", "2a", 0.4197, 0.0526, 0.1555], ["O", "2a", 0.4186, 0.297, 0.2879], ["N", "2a", 0.491, 0.1847, 1.0039], ["N", "2a", 0.6044, 0.3586, 0.7804], ["S", "2a", 0.3325, 0.1169, 0.2077]], "relaxed_in": "r²SCAN+rVV10", "before_relaxation": {"source": "a measured one from the Crystallography Open Database", "space_group": "Pc", "cell": {"a": 10.256, "b": 6.537, "c": 14.34, "beta": 130.37}, "sites": [["C", "2a", 0, 0.0439, 0], ["C", "2a", 0.0705, 0.3903, 0.0707], ["C", "2a", 0.1207, 0.1888, 0.0827], ["C", "2a", 0.1949, 0.3372, 0.3949], ["C", "2a", 0.2444, 0.4415, 0.9029], ["C", "2a", 0.4337, 0.4087, 0.9861], ["C", "2a", 0.6601, 0.1358, 0.0819], ["C", "2a", 0.6869, 0.0899, 0.5888], ["C", "2a", 0.7798, 0.3032, 0.8921], ["C", "2a", 0.832, 0.099, 0.9069], ["C", "2a", 0.8739, 0.1507, 0.6755], ["C", "2a", 0.9015, 0.4462, 0.9761], ["H", "2a", 0.0329, 0.0918, 0.5076], ["H", "2a", 0.0726, 0.3265, 0.3424], ["H", "2a", 0.1498, 0.4883, 0.126], ["H", "2a", 0.1934, 0.3935, 0.8216], ["H", "2a", 0.198, 0.36, 0.9319], ["H", "2a", 0.2351, 0.2565, 0.362], ["H", "2a", 0.2455, 0.2882, 0.4751], ["H", "2a", 0.416, 0.128, 0.9239], ["H", "2a", 0.426, 0.118, 0.0239], ["H", "2a", 0.4798, 0.4783, 0.9532], ["H", "2a", 0.487, 0.4666, 0.0659], ["H", "2a", 0.538, 0.257, 0.7679], ["H", "2a", 0.576, 0.476, 0.7999], ["H", "2a", 0.6304, 0.1544, 0.6153], ["H", "2a", 0.6335, 0.141, 0.5076], ["H", "2a", 0.7118, 0.2007, 0.052], ["H", "2a", 0.7161, 0.1886, 0.1632], ["H", "2a", 0.7526, 0.0004, 0.3534], ["H", "2a", 0.8691, 0.4179, 0.4688], ["H", "2a", 0.8833, 0.2961, 0.6719], ["H", "2a", 0.9251, 0.112, 0.7575], ["H", "2a", 0.9319, 0.0826, 0.6522], ["O", "2a", 0.3262, 0.0583, 0.7627], ["O", "2a", 0.3989, 0.0394, 0.1418], ["O", "2a", 0.4249, 0.2855, 0.2796], ["N", "2a", 0.4741, 0.1875, 0.9991], ["N", "2a", 0.6141, 0.3587, 0.796], ["S", "2a", 0.3337, 0.1105, 0.2008]]}}, "values": {"formation_energy_eV_per_atom": -0.296, "energy_above_hull_meV_per_atom": 112, "cohesive_energy_eV_per_atom": 4.42, "band_gap_eV": 3.78, "gap_is_direct": false, "least_direct_gap_eV": 3.8, "density_g_per_cm3": 1.34, "volume_Å3_per_atom": 8.47, "magnetic_order": "none", "covalent_groups_of_non_metals_per_formula_unit": {"C6H6NO3S": 1, "C6H16N": 1}, "dimensions_of_bonding": 0, "is_polar": true, "nearest_neighbours_Å": {"H–N": 1.01, "C–H": 1.08, "C–N": 1.36, "C–C": 1.38, "O–S": 1.46}, "neighbours": {"C1, C2, C10 and C12": "1 H at 1.08 to 1.09 Å and 2 C at 1.38 to 1.41 Å (C–C–C 120 to 121°)", "C3": "2 C at 1.39 and 1.40 Å (120° apart) and 1 S at 1.76 Å", "C4 and C11": "3 H at 1.09 Å and 1 C at 1.52 Å", "C5 and C8": "2 H at 1.09 to 1.10 Å (107° apart) and 2 C at 1.51 to 1.52 Å (C–C–C 112 to 113°)", "C6 and C7": "2 H at 1.09 Å (109° apart), 1 N at 1.49 Å and 1 C at 1.51 to 1.52 Å (N–C–C 109°)", "C9": "1 N at 1.36 Å and 2 C at 1.41 Å", "H1, H2, H3, H4, H5, H6, H7, H10, H11, H14, H15, H16, H17, H18, H19, H20, H21 and H22": "1 C at 1.08 to 1.10 Å", "H8, H9 and H13": "1 N at 1.02 to 1.04 Å, facing 1 O at 1.76 to 1.87 Å (N–H···O 153 to 172°)", "H12": "1 N at 1.01 Å, facing 1 O at 2.07 Å (N–H···O 161°)", "O1, O2 and O3": "1 S at 1.46 to 1.48 Å", "N1": "2 H at 1.03 and 1.04 Å (109° apart) and 2 C at 1.49 Å (C–N–C 115°)", "N2": "2 H at 1.01 and 1.02 Å (115° apart) and 1 C at 1.36 Å", "S": "3 O (1 at 1.46, 1 at 1.47 and 1 at 1.48 Å) and 1 C at 1.76 Å"}, "lowest_mixture_of_other_formulas": [{"formula": "(NH4)2S", "space_group": "Fm-3m", "share_of_atoms": 0.275, "formation_energy_eV_per_atom": -0.377, "structure_is_from": "OQMD"}, {"formula": "CH4", "space_group": "I-43m", "share_of_atoms": 0.25, "formation_energy_eV_per_atom": -0.258, "structure_is_from": "the Materials Project"}, {"formula": "C", "share_of_atoms": 0.25}, {"formula": "H2O", "space_group": "R-3", "share_of_atoms": 0.225, "formation_energy_eV_per_atom": -1.067, "structure_is_from": "the Materials Project"}], "energy_above_that_mixture_meV_per_atom": 112}, "measured": ["Measured at an unlisted temperature: a = 10.256 Å, b = 6.537 Å, c = 14.340 Å and β = 130.37° (Sarr et al., IUCrData, 2020; COD 1558161). The relaxed volume is 7.5% smaller. In the measured cell, the relaxed fractional coordinates put every atom but H within 0.28 Å of its measured place, and every H within 0.49 Å. A measured place of H is often rough, above all where it was found with X-rays, which hardly see H and put it too near the atom that it is bonded to."], "notes_on_the_results": {"notes": ["DFT reaches this structure both by itself and after a learned potential has taken the relaxation's first steps. No distortion of lower symmetry was looked for, except any that an order of spins or orbitals brings, so the crystal may be unstable against one.", "Its volume ends 7% smaller and its cell's a ends 7% shorter than in the measured structure from which it began. The calculation leaves out thermal and zero-point expansion.", "The strongest bonds, judged by their lengths, form separate C₆H₁₆N and C₆H₆O₃NS groups, and the shortest contact between those is H–O at 1.76 Å. Between atoms other than H it is O–N at 2.76 Å.", "No moments survive from a start with parallel spins.", "The band gap is indirect, from the zone-boundary point k = (0.5, 0, 0) to the zone-boundary point k = (0, 0.5, 0). The least direct gap lies at the zone-boundary point k = (0.5, 0, 0). Here k is in the reciprocal axes of the conventional cell."]}, "run_times": {"relaxation_and_ground_state": ["The learned potential PET-MAD, first guess at the structure, which DFT may not use (80 atoms): 95 s on 4 vCPUs (AMD EPYC).", "r²SCAN+rVV10 single point, 2 runs (80 atoms, 18 k-points, spin-polarised): 36 to 37 s each on 16 vCPUs (Intel Xeon).", "r²SCAN+rVV10 relaxation, 5 runs (80 atoms): from 12 s (12 k-points, 2 steps) to 47 s (18 k-points, 12 steps) on 16 vCPUs, summing to 2.5 min.", "r²SCAN+rVV10 single point with band energies, 2 runs (80 atoms, 18 k-points): 27 s (bands at 24 k-points) and 46 s (bands at 67 k-points) on 16 vCPUs (AMD EPYC).", "Together these used 85 vCPU-minutes."]}}